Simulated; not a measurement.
{"formula": "KNaWO2F4", "space_group": "P4/nmm", "property": "band gap under pressure", "method": {"name": "r²SCAN, from cells of slightly less and more volume with the shape and atoms relaxed, at 0 K", "program": "dft", "known_error": "In our tests of r²SCAN on nine mostly stiff crystals without moments, the gap's dE/d ln V was on average 1.0 eV from the measured one and its dE/dP 7 meV per GPa, though a soft crystal's error per GPa can be many times that."}, "notes": ["The slopes leave out spin–orbit coupling, which can change them.", "The remaining notes are on the crystal's structure and ground state.", "The gap in r²SCAN is typically 20 to 30% too narrow, by our tests."], "caution": "Some of these results are doubtful; see the notes after them.", "structure": {"origin_choice": 2, "cell": {"a": 5.966, "c": 8.293}, "sites": [["K", "2a", 0.75, 0.25, 0], ["Na", "2c", 0.25, 0.25, 0.2729], ["W", "2c", 0.25, 0.25, 0.7564], ["O", "2c", 0.25, 0.25, 0.5437], ["O", "2c", 0.25, 0.25, 0.9791], ["F", "8j", 0.0216, 0.0216, 0.765]], "relaxed_in": "r²SCAN", "starting_structure": "a calculated one from the Materials Project"}, "values": {"gap_slope_with_pressure_meV_per_GPa": -7.9, "gap_slope_with_log_volume_eV": 0.26, "least_direct_gap_slope_with_log_volume_eV": 0.26, "hydrostatic_bulk_modulus_GPa": 32.4}, "ground_state": {"method": "r²SCAN", "program": "dft", "energy_above_hull_meV_per_atom": 148, "band_gap_eV": 2.71, "band_gap_with_spin_orbit_eV": 2.7, "magnetic_order": "none"}, "notes_on_the_results": {"notes": ["With 2% less and more volume (steps of 0.02 in ln V), and the shape and atoms relaxed, the pressure changes by +0.70 and −0.60 GPa, which is a bulk modulus of 32.4 GPa. Each 1% of volume changes a by 0.38% and c by 0.25%.", "The r²SCAN gap changes by −5 meV when squeezed and by +6 meV when stretched, so dE/d ln V is 0.26 eV and dE/dP is −7.9 meV per GPa.", "The gap stays direct, so the least direct gap has nearly the same slope.", "Its elastic constants didn't settle whether the structure is mechanically stable, and these results are for it with its symmetry kept.", "A slope of under 1 eV in the volume is within the method's error, so even its sign is unsure."]}, "run_times": {"this_property": ["r²SCAN relaxation in a fixed cell, 7 runs (18 atoms, 150 k-points): from 8 s (1 step) to 18 s (7 steps) on 16 vCPUs (AMD EPYC), summing to 1.7 min.", "r²SCAN single point with band energies, 3 runs (18 atoms, 36 k-points): from 11 s (bands at 15 k-points) to 11 s (bands at 16 k-points) on 4 vCPUs (AMD EPYC), summing to 33 s.", "Together these used 29 vCPU-minutes."]}}